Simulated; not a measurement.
{"formula": "CoC34O4", "space_group": "R-3m", "property": "orbital make-up of the electronic states", "method": {"name": "r²SCAN+rVV10, with Löwdin's projections of the states", "program": "our DFT code", "known_error": "In our tests on 61 crystals, our DFT code and VASP agreed within 0.05 eV on a centre and 1 point on a share nine times in ten, but another choice of orbitals often changes a share by 10 to 60% of itself, and typically moves a centre by 0.1 eV, or by 0.3 for an early metal's d and 0.7 for a metal's p."}, "notes": ["Our DFT code projects the states on free atoms' orbitals, made orthogonal by Löwdin's method, and our own script averages over energy, so counts and shares are approximate.", "A shell's centre is the mean energy of the middle 80% of its filled states, over all its element's atoms, and its marks are the means around their 10% and 90% points. Its count includes its share of the bonds, so a formally empty shell has one too.", "What a shell has below the lowest energy that is counted, as in the 2s bands of N, O and F, is left out, so its count can be short.", "Energies are from the valence-band top, and states are counted down to −12 eV. A shell may have gaps between its marks, so its centre is a mean and needn't be a level. Weight in a distant band can pull a mark far out, and the centre too.", "The shares of the highest filled and the lowest empty state are means over any states that are degenerate with them. Those within 0.3 eV can differ, since a flatter band nearby can outweigh that state.", "The rest of the states lies in shells that aren't named, such as most elements' outer s, or in no orbital, as between the atoms. Most metals' empty p shells aren't projected on, so their neighbours' counts and shares take in part of that weight."], "structure": {"cell": {"a": 12.035, "c": 21.381}, "sites": [["Co", "6c", 0, 0, 0.0628], ["C", "6c", 0, 0, 0.1445], ["C", "18h", 0.0852, 0.9148, 0.9428], ["C", "18h", 0.1431, 0.8569, 0.588], ["C", "18h", 0.1672, 0.8328, 0.5273], ["C", "36i", 0.0015, 0.1184, 0.3486], ["C", "36i", 0.0137, 0.2216, 0.6122], ["C", "36i", 0.0138, 0.4095, 0.155], ["C", "36i", 0.0389, 0.4593, 0.0919], ["O", "6c", 0, 0, 0.1979], ["O", "18h", 0.14, 0.86, 0.9416]], "relaxed_in": "r²SCAN+rVV10", "starting_structure": "a measured one from the Crystallography Open Database"}, "values": {"filled_shells": {"Co 3d": {"electrons_per_atom": 7.7, "centre_eV": -2.8, "lower_mark_eV": -6.7, "upper_mark_eV": -1.0}, "C 2p": {"electrons_per_atom": 2.5, "centre_eV": -5.41, "lower_mark_eV": -9.7, "upper_mark_eV": -1.4}, "O 2p": {"electrons_per_atom": 4.4, "centre_eV": -6.91, "lower_mark_eV": -9.4, "upper_mark_eV": -4.3}}, "shares_within_0.3_eV_of_the_valence_band_top_percent": {"C 2p": 96, "Co 3d": 3, "the rest": 1}, "shares_within_0.3_eV_of_the_conduction_band_bottom_percent": {"C 2p": 91, "Co 3d": 4, "O 2p": 1, "the rest": 5}, "shares_of_the_highest_filled_state_percent": {"C 2p": 99, "the rest": 1}, "shares_of_the_lowest_empty_state_percent": {"C 2p": 87, "Co 3d": 6, "O 2p": 1, "the rest": 6}}, "ground_state": {"method": "r²SCAN+rVV10", "program": "our DFT code", "energy_above_hull_meV_per_atom": 407, "magnetic_order": "none"}, "notes_on_the_results": {"notes": ["The remaining notes are on the crystal's structure and ground state.", "In an intermetallic compound, boride, carbide or silicide of a transition metal, the gap in r²SCAN+rVV10 can be too wide as well as too narrow."]}, "run_times": {"this_property": ["Our DFT code, r²SCAN+rVV10 single point with density of states (78 atoms, 3×3×3 k-mesh, 6×6×6 k-mesh for the density of states): 3.5 min on 16 vCPUs (Intel Xeon)."]}}